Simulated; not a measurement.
{"formula": "C20H4F10O6", "space_group": "P2_1/c", "property": "point defect", "of": {"defect": "F vacancy", "site": ["F", "4e", 0.0997, 0.0327, 0.6674]}, "method": {"name": "r²SCAN+rVV10 supercell at one k-point, searched from several starting structures in PBEsol, corrected for its size, and set against HSE06's band edges", "program": "VASP 6.6.1, with our DFT code for the band edges and the permittivity, and pydefect 0.10.1 for the correction", "known_error": "Seven anion vacancies' levels were 0.6 eV from measured ones on average; formation energies were 0.5 eV off for Schottky and Frenkel pairs, nearly all in halides, and a like calculation of neutral oxygen vacancies was 0.8 eV off."}, "notes": ["Charges from +3 to −1 were calculated, in a supercell of 160 atoms whose images lie 11.6 Å apart. There, at one mean-value k-point, away from Γ, VASP relaxed eleven defect structures with PBEsol, and then, with r²SCAN+rVV10, the best at each charge that the defect held. A relaxation stops, often at its first step in the second functional, once it is predicted to gain under 4 meV more in the first or 8 meV in the second, and that gain is counted. One that runs out of steps may have up to 50 meV left. The size correction (after Kumagai and Oba) uses a static permittivity of 2.4 to 3.2 by axis. Of three sites it is on the one that is lowest at a charge of +1, by 0.25 and 2.66 eV in PBEsol. Its other charges were started only there, and on another site its levels may differ. Of the five sites that F has, only three were calculated.", "The remaining notes are on the crystal's structure and ground state.", "In a crystal of molecules, the gap in r²SCAN+rVV10 was typically 35 to 45% narrower than by G₀W₀ in our tests."], "caution": "Some of these results are doubtful; see the notes after them.", "values": {"host_band_gap_eV": 4.66, "stable_charges": [1, 0, -1], "transition_levels": [{"charges": "+1/0", "above_valence_band_eV": 0.49, "below_conduction_band_eV": 4.17}, {"charges": "0/-1", "above_valence_band_eV": 3.25, "below_conduction_band_eV": 1.41}], "formation_energy_with_fermi_level_at_valence_band_top_eV": {"+1": -0.03, "0": 0.46, "-1": 3.71}, "formation_energy_with_fermi_level_in_mid_gap_eV": 0.46, "growth_for_these_energies": {"favours_the_defect": "most", "chemical_potentials_from_elements_at_0_K_eV": {"F": -2.54}, "in_equilibrium_with": ["the phases into which the crystal would decompose, in its place", "elemental C", "solid CF₄ from the Materials Project"]}, "unpaired_electrons": {"+1": 0, "0": 1, "-1": 0}, "capture_of_a_carrier": {"charge_before": -1, "captures": "hole", "zero_phonon_line_eV": 3.25, "relaxation_energy_eV": 0.45, "mean_phonon_energy_meV": 95, "huang_rhys_factor": null, "classical_barrier_to_nonradiative_capture_eV": 4.37, "emission_peak_if_radiative_eV": 2.8, "emission_width_at_300_K_eV": 0.5}}, "structure": {"cell": {"a": 5.846, "b": 9.977, "c": 16.893, "beta": 108.88}, "sites": [["C", "4e", 0.0089, 0.187, 0.381], ["C", "4e", 0.0348, 0.0758, 0.3355], ["C", "4e", 0.1468, 0.1993, 0.8831], ["C", "4e", 0.2023, 0.0779, 0.2932], ["C", "4e", 0.3144, 0.1983, 0.8411], ["C", "4e", 0.3433, 0.1906, 0.2957], ["C", "4e", 0.3313, 0.6954, 0.4229], ["C", "4e", 0.409, 0.6732, 0.9564], ["C", "4e", 0.4746, 0.1878, 0.1784], ["C", "4e", 0.4674, 0.5618, 0.984], ["H", "4e", 0.1483, 0.6741, 0.4228], ["H", "4e", 0.4552, 0.6175, 0.4574], ["O", "4e", 0.2757, 0.1854, 0.1282], ["O", "4e", 0.3141, 0.6881, 0.3353], ["O", "4e", 0.4704, 0.6908, 0.2369], ["F", "4e", 0.0997, 0.0327, 0.6674], ["F", "4e", 0.1219, 0.0927, 0.9272], ["F", "4e", 0.1469, 0.6847, 0.0768], ["F", "4e", 0.2314, 0.5305, 0.7515], ["F", "4e", 0.4558, 0.0914, 0.8471]], "relaxed_in": "r²SCAN+rVV10", "starting_structure": "a measured one from the Crystallography Open Database"}, "ground_state": {"method": "r²SCAN+rVV10", "program": "our DFT code", "energy_above_hull_meV_per_atom": 429, "magnetic_order": "none"}, "notes_on_the_results": {"notes": ["Aligned by the mean electrostatic potential, HSE06's valence-band top lies 0.49 eV below r²SCAN+rVV10's, and its conduction-band bottom 0.49 eV above r²SCAN+rVV10's, whose gap is 3.68 eV with the supercell's settings. Unless it is said below, a deep level stays put while those edges move, so its depth changes by that edge's shift.", "At a charge of +1, one F atom nearby moves 1.4 Å, to lie between two empty sites, and then has 1 C at 1.33 Å, while 3 other F atoms move 1.2 to 1.4 Å, and two C have formed a bond of 1.52 Å. At a charge of 0, with one unpaired electron and 65% of the atoms' spin on two C, one F atom nearby moves 1.4 Å, and then has 1 C at 1.34 Å, while 3 other F atoms move 1.2 to 1.4 Å, and two C have formed a bond of 1.51 Å. At a charge of −1, one F atom nearby moves 1.4 Å, to lie between two empty sites, and then has 1 C at 1.35 Å, while 3 other F atoms move 1.2 to 1.4 Å, and two C have formed a bond of 1.51 Å.", "These energies put the crystal 429 meV per atom above its competing phases of other formulas, so it is taken as level with them, which narrows the chemical potentials' range or fixes them.", "At a charge of −1 the defect can capture a hole from the valence-band top, which frees 3.25 eV. The atoms then move, by 2.4 amu^½ Å in mass-weighted distance, and give 0.45 eV to phonons, so the emission peaks at 2.80 eV. Of that relaxation, 0.06 eV is the correction for the cell's size, mostly for the ions' polarisation beyond it. The motion and its forces are only those within the cell. By the forces that set off that motion, the phonons' mean energy is 95 meV, and so the Huang–Rhys factor is 4.7. That makes the band 0.49 eV wide at half its height in the cold, and 0.50 eV at 300 K. The two states' parabolas cross 4.4 eV up, which is the classical barrier to capture without light. Any error in HSE06's gap passes into these energies. Stiff modes rule the phonons' mean energy, and far softer ones the atoms' motion, so that Huang–Rhys factor can't be trusted. The hole is taken from its band's edge, though by this method it first traps itself in this crystal, by perhaps 0.24 eV, which would lower the zero-phonon line by as much. In our tests in GaN, this method's emission peaks were 0.15 to 0.9 eV too low.", "F₂, H₂ and O₂ are taken as no richer than at 1000 K and 1 bar, and all else is at 0 K. With the Fermi level less than 0.03 eV above the valence-band top, or less than 0.95 eV below the conduction-band bottom, its energy is below zero, so it would form until it had pushed the Fermi level back. No growth is in equilibrium with so unstable a crystal. Its own atoms' chemical potentials are on average 0.43 eV higher than those that are used, and one element's may be many times that, which would shift the formation energies, but not the levels.", "The level (+1/0) lies inside r²SCAN's own valence band, and would leave the gap if it moved with that edge to HSE06's. Only the nearest neighbours are listed, so longer bonds may be left out. HSE06 often makes so wide a gap too narrow, by a few tenths of an eV or, in the widest, by over 2 eV, so levels may lie further from one edge or both than is given, and one just inside the true gap may be missed. The edges' error also passes into the formation energies of charged states, and of those with a shallow or localised carrier.", "The remaining notes are on the crystal's structure and ground state.", "Its volume ends 5% smaller than in the measured structure from which it began. The calculation leaves out thermal and zero-point expansion."]}, "run_times": {"this_property": ["Our DFT code, r²SCAN single point, 2 runs (80 atoms): 10 s (12 k-points) and 39 s (48 k-points) on 16 vCPUs (Intel Xeon).", "Our DFT code, r²SCAN single point with band energies, 3 runs (80 atoms): from 29 s (12 k-points, bands at 20 k-points) to 36 s (12 k-points, bands at 46 k-points) on 16 vCPUs (Intel Xeon), summing to 94 s.", "Our DFT code, HSE06 single point with band energies (80 atoms, 6 k-points, bands at 1 k-point): 3.0 min on 32 vCPUs (Intel Xeon).", "Our DFT code, r²SCAN DFPT Γ-point phonons, permittivity and Born charges with their ground state (80 atoms, 12 k-points, further k-points of its own for the field's response): 7.8 min on 16 vCPUs (Intel Xeon).", "pydefect, finite-size charge corrections, 11 runs: 2 to 4 s each on 4 vCPUs (AMD EPYC), summing to 29 s.", "Its runs, timed or not, include those on the perfect crystal, and any on an element, but not those behind its hull of competing phases."]}}